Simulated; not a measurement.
{"formula": "La3IrIn5", "space_group": "P-62m", "property": "optical response and colour of a metal", "method": {"name": "r²SCAN", "program": "dft", "known_error": "In our tests on 21 metals, its reflectance near 633 nm missed the measured one by 4 percentage points in the median, but by 19 to 28 in copper, TiN and AuAl₂, and in an earlier test by 38 in VN."}, "notes": ["The spectrum is that of independent particles, without local fields or spin–orbit coupling. The free electrons' damping isn't calculated, but taken as 0.1 eV. The transitions between bands are smeared by 0.1 eV, and their lifetimes, which would smooth peaks and dips, are left out.", "A reflectance is a flat surface's at normal incidence, and the colour is that of its mirror reflection in daylight. They and ε are means over polarisations. The film is free-standing and has that mean ε, and the sunlight is AM1.5G. The sphere is far smaller than the wavelength, and a value for a range is a mean over photon energy.", "r²SCAN misplaces the f levels of La, so the transitions from or to them are unreliable.", "The lowest plasmon is taken as the first energy at which ε₁ rises through zero with an ε₂ under 2, or under 5 if that zero is sharp. The strongest peak of energy loss can lie far higher. Over 8 eV ε₁ often grazes zero, so the plasmon can be many eV wide, and another zero could have counted. Its energy hasn't been tested against measurement."], "structure": {"cell": {"a": 7.674, "c": 4.734}, "sites": [["La", "3f", 0.3858, 0, 0], ["Ir", "1a", 0, 0, 0], ["In", "2d", "1/3", "2/3", 0.5], ["In", "3g", 0.7676, 0, 0.5]], "relaxed_in": "r²SCAN", "starting_structure": "a guess, made by putting other elements into another crystal's structure, and relaxing or resizing it with learned potentials"}, "values": {"unscreened_plasma_energy_of_free_electrons_eV": 2.5, "least_unscreened_plasma_energy_over_polarisations_eV": 1.86, "polarisation_of_plasmon_and_onset": "across c", "lowest_plasmon_eV": 12.19, "interband_onset_eV": null, "reflectance_percent": {"450 nm": 53, "550 nm": 52, "633 nm": 52, "650 nm": 51}, "permittivity_at_633_nm": {"ε1": 7.0, "ε2": 23}, "interband_ε2": {"0.5 eV": 35, "0.75 eV": 26, "1 eV": 27, "1.25 eV": 22, "1.5 eV": 31, "2 eV": 24, "3 eV": 14, "5 eV": 7.9}, "colour_CIELAB": {"L*": 78, "a*": 1, "b*": -1, "C*": 1}, "sunlight_absorbed_by_an_opaque_piece_percent": 46, "daylight_through_a_10_nm_film_percent": 21, "width_of_hyperbolic_range_eV": 0.0, "absorption_of_a_small_sphere_in_water_um2_per_um3": {"400 to 700 nm": 14, "700 to 1350 nm": 4.4}, "mean_interband_ε2_from_800_to_2500_nm": 27}, "ground_state": {"method": "r²SCAN", "program": "dft", "energy_above_hull_meV_per_atom": 0, "magnetic_order": "none"}, "notes_on_the_results": {"notes": ["The free electrons' plasma energy is 2.50 eV (2.8 across c and 1.9 along c). The plasmon is given for light polarised across c, where the crystal conducts best. That polarisation's ε₁ first rises through zero at 0.57 eV, but with an ε₂ of 36 that is too damped to count as a plasmon. The lowest zero that is sharp, or has little loss, is the plasmon at 12.19 eV.", "Up to 8 eV, the mean ε₂ of the transitions between bands has a local peak of 32 at 1.5 eV. For light polarised across c, the ε₂ of the transitions between bands is already over 1 at 0.3 eV, the lowest energy that is looked at, so no onset is given. A clear window, in which it stays under 1 just above the plasmon, is looked for only where the plasmon lies under 5 eV.", "At 633 nm, depending on the polarisation, it reflects 54% across c and 48% along c, a contrast of 6 points.", "The absorption of a small sphere of it in water has no strong, clear peak between 0.5 and 5 eV, but rises to 68 μm² per μm³ by 5 eV. The sphere's plasmon needs ε₁ near −3.5 and a small ε₂.", "From 3.86 eV to 4.62 eV, ε₁ is negative for one polarisation and positive for another, and that is the widest of several such stretches. But to count as hyperbolic it has to be larger in size than ε₂ in both, and no such range is 0.05 eV wide. Within that stretch it comes nearest at 4.40 eV, where ε is −3.2 + 8.8i across c and 3.2 + 10i along c."]}, "run_times": {"this_property": ["r²SCAN single point with independent-particle optics (9 atoms, 324 k-points, 167 bands, k·p interpolation between the k-points): 2.0 min on 4 vCPUs (AMD EPYC)."]}}